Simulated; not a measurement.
{"formula": "TiNiCu", "space_group": "I4mm", "property": "phonon-limited electrical resistivity", "method": {"name": "An attempt at harmonic phonons and their coupling to the electrons by linear response in r²SCAN, without spin–orbit coupling", "program": "dft", "known_error": "In our tests, several metals that have been made had an imaginary phonon in PBEsol, and of the 48 that didn't, three had one in r²SCAN."}, "values": {"resistivity_300K_microohm_cm": null}, "structure": {"cell": {"a": 3.102, "c": 7.871}, "sites": [["Ti", "2a", 0, 0, 0], ["Ni", "2a", 0, 0, 0.3427], ["Cu", "2a", 0, 0, 0.6754]], "relaxed_in": "r²SCAN", "starting_structure": "a calculated one from the Materials Project"}, "ground_state": {"method": "r²SCAN", "program": "dft", "energy_above_hull_meV_per_atom": 0, "magnetic_order": "none"}, "notes_on_the_results": {"notes": ["No value is given. In r²SCAN it has an imaginary harmonic phonon, of 2.8i meV at q = (0.5, 0.5, 0) in the reciprocal axes of the cell that is given. The crystal may distort, or be held by its atoms' own motion, or the functional may be wrong. A mode this small can also come from too few k-points. In that phonon, Ni has 54% of the atoms' mean square displacement, Cu 35% and Ti 12%. That displacement is 100% in the plane of a and b. Of the mean square motion between Ni and its nearest neighbours (Ti and Cu), 4% is along the bonds and the rest across them."]}, "run_times": {"this_property": ["r²SCAN single point (3 atoms, 243 k-points): 8 s on 4 vCPUs (Intel Xeon).", "r²SCAN relaxation (3 atoms, 972 k-points, 3 steps): 9 s on 4 vCPUs (Intel Xeon).", "r²SCAN relaxation (3 atoms, 5,400 k-points, 2 steps): 11 s on 16 vCPUs (Intel Xeon).", "r²SCAN DFPT electron–phonon coupling with its ground state, Boltzmann resistivity and Eliashberg equations, stopped early after an imaginary phonon (3 atoms, 864 k-points, 32-point q-mesh): 1.8 min on 16 vCPUs (Intel Xeon).", "Together these used 32 vCPU-minutes."]}}